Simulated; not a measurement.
{"formula": "IrSn4", "space_group": "Ccce", "property": "plasma frequency and Fermi velocity", "method": {"name": "r²SCAN", "program": "The DFT code and BoltzTraP2 26.3.1", "known_error": "In our tests on 28 metals, its plasma frequencies missed the measured ones by 13% in the median and were mostly too high, most of all in the magnets Fe and FeSn, at 1.7 and 2.6 times the measured."}, "notes": ["BoltzTraP2 interpolated the bands from 1116 irreducible k-points. The sums over the Fermi surface are at 300 K, without spin–orbit coupling. The plasma frequency is Drude's, unscreened. All electrons are taken to have one mean free path λ, which isn't calculated. Correlations that make electrons heavier are left out.", "The remaining notes are on the crystal's structure and ground state.", "A real form can lie above another if it is made at high pressure or temperature. DFT can also misrank two forms, as r²SCAN puts rutile above anatase, and hcp Co above bcc.", "r²SCAN puts grey tin, the reference for Sn, about 0.1 eV per atom too far below white tin, the metal (against the real difference in Mehl et al., arXiv:2010.07168). So a metal's formation energy can be about 0.1 eV too high for each Sn atom, as our fit to measured intermetallics also finds, with a wide scatter. That changes its energy above the hull only where elemental Sn is a competing phase."], "caution": "The crystal's structure or ground state is in some doubt; see the notes after the results.", "values": {"plasma_frequency_eV": 4.38, "rms_fermi_velocity_1e5_m_per_s": 7.19, "resistivity_times_mean_free_path_1e-16_ohm_m2": 19.9, "lowest_plasma_frequency_eV": 3.9, "highest_plasma_frequency_eV": 4.63, "resistivity_times_mean_free_path_along_best_axis_1e-16_ohm_m2": 18.1, "resistivity_times_mean_free_path_along_worst_axis_1e-16_ohm_m2": 24.2}, "structure": {"origin_choice": 2, "cell": {"a": 6.328, "b": 11.552, "c": 6.341}, "sites": [["Ir", "4a", 0, 0.25, 0.25], ["Sn", "16i", 0.1761, 0.1228, 0.5748]], "relaxed_in": "r²SCAN", "starting_structure": "a calculated one from the Materials Project"}, "ground_state": {"method": "r²SCAN", "program": "dft", "energy_above_hull_meV_per_atom": 31, "magnetic_order": "none"}, "notes_on_the_results": {"notes": ["The plasma frequency is 4.63 eV along c, 4.59 along a and 3.90 along b, with a root mean square of 4.38.", "The resistivity times λ is 18.1 × 10⁻¹⁶ Ω m² along a, 18.4 along c and 24.2 along b, with a harmonic mean of 19.9.", "The remaining notes are on the crystal's structure and ground state.", "Another structure of this formula, one built by analogy with a form of RhSn₄, in space group P3_121, lies 18 meV per atom below the crystal."]}, "run_times": {"this_property": ["r²SCAN single point with band energies, 7 runs (10 atoms, 200 k-points): from 6 s (bands at 70 k-points) to 2.1 min (bands at 1,116 k-points) on 16 vCPUs, summing to 4.2 min.", "BoltzTraP2, band interpolation and Boltzmann transport, 4 runs (10 atoms): from 6 s (4 bands, 70 irreducible k-points) to 17 s (5 bands, 1,116 irreducible k-points) on 4 vCPUs (AMD EPYC), summing to 39 s.", "Together these used 70 vCPU-minutes."]}}